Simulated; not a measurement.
{"formula": "BaYFeO4", "space_group": "Pnma", "property": "lattice thermal conductivity", "of": {"temperature_K": 600}, "method": {"name": "the phonons' Boltzmann equation with three-phonon, four-phonon and isotope scattering but none by spins, and wave-like tunnelling between branches, on forces from r²SCAN+U", "program": "The DFT code, phono3py 4.13 and FourPhonon 1.3, with our own scripts for the force constants", "known_error": "Our test against measurement left out runs that failed such a check."}, "notes": ["The forces are those of the ferrimagnetic state that was calculated, at 0 K. Heat that the spins carry is left out, and so is their scattering of phonons. That scattering would lower the lattice's part, above all where the spins are disordered. In our test at 300 K, MnF₂, MnO and MnTe, and NiO and Fe₂O₃ with a U, came out at 0.7 to 1.4 times their measured conductivities, but Cr₂O₃ at 3.4 times.", "An element's sites are numbered in the order in which the structure lists them.", "Wavevectors q are in the reciprocal axes of the conventional cell.", "The remaining notes are on the crystal's structure and ground state.", "In our tests on oxides, the gap in r²SCAN with a U missed measured ones by 0.5 eV on average, and was about as often too wide as too narrow.", "r²SCAN+U can choose the wrong magnetic order, or give one to a crystal that really has none."], "caution": "Some of these results are doubtful; see the notes after them.", "structure": {"cell": {"a": 13.164, "b": 5.701, "c": 10.267}, "sites": [["Ba", "4c", 0.0856, 0.25, 0.1042], ["Ba", "4c", 0.2881, 0.25, 0.8264], ["Y", "4c", 0.0854, 0.25, 0.4856], ["Y", "4c", 0.3569, 0.25, 0.1903], ["Fe", "4c", 0.0309, 0.25, 0.7842], ["Fe", "4c", 0.3101, 0.25, 0.477], ["O", "4c", 0.2094, 0.25, 0.3177], ["O", "4c", 0.4126, 0.25, 0.6162], ["O", "8d", 0.0065, 0.0097, 0.6403], ["O", "8d", 0.1112, 0.0012, 0.8686], ["O", "8d", 0.2179, 0.0092, 0.5577]], "relaxed_in": "r²SCAN+U (U = 2.5 eV on Fe)", "starting_structure": "a measured one from the Crystallography Open Database"}, "values": {"conductivity_W_per_m_K": null}, "ground_state": {"method": "r²SCAN+U", "program": "dft", "energy_above_hull_meV_per_atom": 0, "magnetic_order": "ferrimagnetic"}, "notes_on_the_results": {"notes": ["The conductivity isn't settled, since the mesh of phonons is too coarse for it.", "The solution itself came to 2.15 W/(m K), as a mean over directions. That and the figures below may be far off, and count as no values. The force constants were fitted to the forces in 36 randomly displaced supercells, with Born charges found by perturbation theory with PBEsol+U, on the crystal as relaxed in that, with a U of 3.5 eV on Fe.", "By direction, the solution came to 2.02 W/(m K) along a, 2.51 along b and 1.93 along c.", "The heat capacity is 2.86 MJ/(m³ K). In displacements as large as classical thermal motion's, the cubic forces are 21% of the harmonic ones. The strongest bonds set that figure, which says little of a loosely held atom. Over all the modes, most of which carry little heat, the phonons' widths are on average 5.3% of their frequencies. Four-phonon collisions make 8% of the scattering of those that carry the heat.", "Half of the heat is carried by phonons below 56 cm⁻¹, and nine tenths below 153, in a spectrum that reaches 704 and whose widest gap runs from 639 to 687. Half is carried by free paths of over 22 nm, in modes that hold 0.36% of the heat capacity. Half is carried by phonons that are faster than 3.0 km/s, and half by those that live longer than 7.4 ps. These medians follow whichever modes still carry the heat, so more scattering can raise them.", "By frequency, in steps of 50 cm⁻¹ from zero, the shares of the heat are 38, 48, 4, 3, 2 and 1%, with 4% above 300. By branch, counted from the lowest at each wavevector, the first 6 carry 25, 31, 11, 3, 8 and 2%, and the other 162 together 20%.", "These are the 8 modes with the largest shares of the heat on this mesh of 63 wavevectors, each with its number of equivalent wavevectors, its frequency, speed and lifetime, and their joint share: branch 3 at q = (0, 1/7, 0), ×2, 57 cm⁻¹, 6.4 km/s, 9.2 ps, 7.4%; branch 2 at q = (1/3, 1/7, 0), ×4, 45 cm⁻¹, 3.4 km/s, 13 ps, 5.6%; branch 2 at q = (1/3, 0, 1/3), ×4, 47 cm⁻¹, 3.0 km/s, 12 ps, 4.8%; branch 1 at q = (1/3, 1/7, 1/3), ×8, 52 cm⁻¹, 2.7 km/s, 7.6 ps, 4.2%; branch 5 at q = (1/3, 1/7, 0), ×4, 69 cm⁻¹, 4.9 km/s, 4.8 ps, 4.2%; branch 2 at q = (1/3, 1/7, 1/3), ×8, 57 cm⁻¹, 3.0 km/s, 6.0 ps, 4.0%; branch 2 at q = (0, 1/7, 1/3), ×4, 51 cm⁻¹, 3.2 km/s, 8.4 ps, 3.8%; branch 1 at q = (1/3, 0, 0), ×2, 26 cm⁻¹, 3.1 km/s, 17 ps, 3.5%. The modes nearest Γ also stand for the longer waves that the mesh misses, so their shares, and those of the lowest frequencies, depend on the mesh.", "It would be 6% higher without four-phonon scattering, 1% higher with one isotope of each element, and the same by relaxation times, which treat every collision as resisting the flow. Tunnelling between modes gives 36% of it, or 0.77 W/(m K), which is left out of the shares of the heat above. Our own correction for the longest sound waves, which phono3py's mesh samples poorly, gives 16% of the conductivity. In grains of 100 nm, whose walls scatter every phonon, it is 1.83 W/(m K), or 85% as much. That includes 0.77 W/(m K) of tunnelling, which was calculated again with the walls' scattering added to the modes' widths. Of the heat in those grains, tunnelling aside, half is carried below 57 cm⁻¹ and nine tenths below 188, and the lowest three branches carry 61%. With tunnelling, the conductivity within such a grain is 1.73 W/(m K) along a, 2.10 along b and 1.66 along c. Tunnelling isn't calculated again for the mean values without four-phonon scattering and with one isotope of each element, but is held at 0.77 W/(m K).", "By the fitted force constants, the lowest optical mode at Γ is 69 cm⁻¹, moving the atoms mostly along c, with 72% of its kinetic energy on Ba (40% on Ba2 and 32% on Ba1) and 13% on Y; and the lowest mode of the waves that double the cell, at q = (1/2, 0, 0), is 39 cm⁻¹, moving the atoms mostly along b, with 45% of its kinetic energy on Ba (24% on Ba1 and 21% on Ba2), 22% on Y (11% on Y2 and 10% on Y1), 17% on O and 16% on Fe. Under 40 cm⁻¹ the fit can be off by tens of cm⁻¹, and can hide a weak instability. A mode can be low because its atoms are heavy, so these shares needn't show which atom is held most loosely.", "At 600 K its phonons are strongly damped. Heat then also shifts their frequencies, which is left out, and can change the value by a third or more.", "A separate calculation of its harmonic spectrum, by frozen waves, found no imaginary mode at its own wavevectors."]}, "run_times": {"this_property": ["Drawing of randomly displaced supercells: 4 s on 4 vCPUs (AMD EPYC).", "r²SCAN+U single point, 40 runs (spin-polarised): from 18 s (168 atoms, 1 k-point) to 4.9 min (280 atoms, 2 k-points) on 16 vCPUs, summing to 67 min.", "PBEsol+U single point, 2 runs (56 atoms, spin-polarised): 20 s (16 k-points) and 37 s (60 k-points) on 16 vCPUs (Intel Xeon).", "PBEsol+U relaxation (56 atoms, 16 k-points, spin-polarised, 6 steps): 28 s on 16 vCPUs (AMD EPYC).", "PBEsol+U single point with band energies, 3 runs (56 atoms, 60 k-points, spin-polarised): from 58 s (bands at 17 k-points) to 2.1 min (bands at 37 k-points) on 16 vCPUs (Intel Xeon), summing to 4.1 min.", "PBEsol+U DFPT permittivity and Born charges with their ground state (56 atoms, 24 k-points, further k-points of its own for the field's response, spin-polarised): 3.9 min on 16 vCPUs (Intel Xeon).", "phono3py and FourPhonon, phonon Boltzmann transport with three-phonon scattering and randomly sampled four-phonon processes, after a fit of force constants to given forces (56 atoms, 63 three-phonon q-points): 15 min on 16 vCPUs (AMD EPYC).", "Together these used 24 vCPU-hours."]}}